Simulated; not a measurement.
{"formula": "Ba3SrY2Sb2O12", "space_group": "R3", "property": "dielectric response", "method": {"name": "r²SCAN perturbation theory, at 0 K", "program": "dft", "known_error": "In our tests against measurements, in r²SCAN, electronic permittivities of main-group and closed-shell compounds were typically 4% too high (65 crystals), and static ones from 20 to 40 were 16% off (20, mostly measured at room temperature)."}, "notes": ["The indices and the reflectance, at normal incidence, hold well below the gap and above the vibrations, and the polarisability is by Clausius and Mossotti's relation. A single permittivity is a mean over directions, and the single index and the reflectance follow from the mean electronic permittivity. The principal indices are listed lowest first, and the birefringence is their spread.", "Tensors have x along a and y in the plane of a and b, and a Born tensor is that of the atom at its site's listed position, with a row for each direction of the field. An element's sites are numbered in the structure's order.", "The listed frequencies are harmonic, at Γ and transverse, with each degenerate set given once. Stability away from Γ wasn't calculated.", "The static permittivity is for a cell that keeps its shape, so it leaves out any part from a piezoelectric strain.", "The values leave out spin–orbit coupling.", "The remaining notes are on the crystal's structure and ground state.", "The gap in r²SCAN is typically 20 to 30% too narrow, by our tests."], "values": {"static_permittivity": 22.6, "electronic_permittivity": 3.9, "ionic_permittivity": 18.7, "refractive_index": 1.97, "principal_refractive_indices": [1.967, 1.978, 1.978], "birefringence": 0.011, "reflectance_below_the_gap": 0.107, "electronic_polarisability_Å3_per_formula_unit": 34.7, "static_permittivity_tensor": [[21.0, 0, 0], [0, 21.0, 0], [0, 0, 25.9]], "electronic_permittivity_tensor": [[3.91, 0, 0], [0, 3.91, 0], [0, 0, 3.87]], "born_charges_e": [{"site": "Ba1", "mean": 2.7, "tensor": [[2.72, -0.01, 0], [0.01, 2.72, 0], [0, 0, 2.66]]}, {"site": "Ba2", "mean": 2.69, "tensor": [[2.74, 0, 0], [0, 2.74, 0], [0, 0, 2.59]]}, {"site": "Ba3", "mean": 2.69, "tensor": [[2.74, 0, 0], [0, 2.74, 0], [0, 0, 2.61]]}, {"site": "Sr", "mean": 2.55, "tensor": [[2.55, -0.01, 0], [0.01, 2.55, 0], [0, 0, 2.56]]}, {"site": "Y1", "mean": 4.18, "tensor": [[4.19, 0.17, 0], [-0.17, 4.19, 0], [0, 0, 4.16]]}, {"site": "Y2", "mean": 4.18, "tensor": [[4.24, 0.1, 0], [-0.1, 4.24, 0], [0, 0, 4.08]]}, {"site": "Sb1", "mean": 4.9, "tensor": [[4.84, -0.1, 0], [0.1, 4.84, 0], [0, 0, 5.0]]}, {"site": "Sb2", "mean": 4.87, "tensor": [[4.91, -0.03, 0], [0.03, 4.91, 0], [0, 0, 4.78]]}, {"site": "O1", "mean": -2.41, "tensor": [[-2.65, -0.36, -0.56], [-0.35, -2.21, -0.3], [-0.54, -0.31, -2.37]]}, {"site": "O2", "mean": -2.38, "tensor": [[-2.62, -0.45, -0.54], [-0.42, -2.07, -0.28], [-0.56, -0.33, -2.44]]}, {"site": "O3", "mean": -2.4, "tensor": [[-2.04, -0.04, 0.04], [-0.01, -2.83, 0.68], [-0.01, 0.71, -2.34]]}, {"site": "O4", "mean": -2.4, "tensor": [[-2.01, -0.01, 0.01], [-0.01, -2.85, 0.69], [0, 0.68, -2.33]]}], "infrared_active_frequencies_cm-1": [35, 78, 87, 94, 96, 99, 114, 115, 124, 133, 139, 155, 172, 193, 220, 224, 229, 231, 240, 246, 270, 273, 324, 330, 344, 359, 371, 382, 405, 421, 550, 566, 609, 614, 623, 731, 745, 756], "permittivity_that_each_adds": [1.53, 2.47, 0.01, 0.0, 0.48, 0.12, 1.83, 0.59, 4.04, 0.0, 0.03, 0.01, 0.0, 0.0, 0.01, 0.3, 1.44, 1.94, 0.83, 0.01, 0.06, 0.0, 0.61, 1.46, 0.03, 0.02, 0.0, 0.01, 0.0, 0.0, 0.01, 0.0, 0.32, 0.53, 0.06, 0.0, 0.0, 0.0], "other_optical_frequencies_cm-1": [], "highest_polar_longitudinal_frequency_cm-1": 756}, "structure": {"cell": {"a": 5.944, "c": 28.988}, "sites": [["Ba", "3a", 0, 0, 0], ["Ba", "3a", 0, 0, 0.2497], ["Ba", "3a", 0, 0, 0.4997], ["Sr", "3a", 0, 0, 0.7484], ["Y", "3a", 0, 0, 0.3754], ["Y", "3a", 0, 0, 0.874], ["Sb", "3a", 0, 0, 0.1241], ["Sb", "3a", 0, 0, 0.6252], ["O", "9b", 0.0187, 0.5349, 0.2522], ["O", "9b", 0.0213, 0.5629, 0.7515], ["O", "9b", 0.1404, 0.3517, 0.8301], ["O", "9b", 0.1499, 0.3545, 0.3319]], "relaxed_in": "r²SCAN", "starting_structure": "a calculated one from the Materials Project"}, "ground_state": {"method": "r²SCAN", "program": "dft", "energy_above_hull_meV_per_atom": 9, "magnetic_order": "none"}, "notes_on_the_results": {"notes": ["Of the 18.7 that the ions add to the mean permittivity, 4.04 comes from the vibration at 124 cm⁻¹ (kinetic energy 51% Ba, 20% O and 17% Sb), 2.47 from that at 78 cm⁻¹ (84% Sr) and 1.94 from that at 231 cm⁻¹ (53% Y and 43% O). The lowest vibration that adds 0.1 or more is at 35 cm⁻¹ (91% O), and adds 1.53. The polar vibrations' mean frequency, weighted by what each adds and taken over inverse squares, is 91 cm⁻¹.", "The lowest optical vibration's kinetic energy is 91% O, and the highest one's 100% O.", "The remaining notes are on the crystal's structure and ground state.", "The crystal's relaxation began in space group P1 with 20 atoms in the primitive cell, and ended within 0.03 Å of the higher symmetry of space group R3."]}, "run_times": {"this_property": ["r²SCAN DFPT Γ-point phonons, permittivity and Born charges with their ground state (20 atoms, 32 k-points, further k-points of its own for the field's response): 84 s on 16 vCPUs (AMD EPYC)."]}}